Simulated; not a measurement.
{"formula": "CaLa2N2", "space_group": "Immm", "property": "plasma frequency and Fermi velocity", "method": {"name": "r²SCAN", "program": "The DFT code and BoltzTraP2 26.3.1", "known_error": "In our tests on 28 metals, its plasma frequencies missed the measured ones by 13% in the median and were mostly too high, most of all in the magnets Fe and FeSn, at 1.7 and 2.6 times the measured."}, "notes": ["BoltzTraP2 interpolated the bands from 766 irreducible k-points. The sums over the Fermi surface are at 300 K, without spin–orbit coupling. The plasma frequency is Drude's, unscreened. All electrons are taken to have one mean free path λ, which isn't calculated. Correlations that make electrons heavier are left out.", "These are the figures of the magnetic order that is given, and can change much with that order."], "caution": "The crystal's structure or ground state is in some doubt; see the notes after the results.", "values": {"plasma_frequency_eV": 2.79, "rms_fermi_velocity_1e5_m_per_s": 4.29, "resistivity_times_mean_free_path_1e-16_ohm_m2": 28.3, "lowest_plasma_frequency_eV": 1.16, "highest_plasma_frequency_eV": 3.49, "resistivity_times_mean_free_path_along_best_axis_1e-16_ohm_m2": 19.0, "resistivity_times_mean_free_path_along_worst_axis_1e-16_ohm_m2": 122, "spin_polarisation_of_current_percent": -10}, "structure": {"cell": {"a": 3.662, "b": 5.413, "c": 11.102}, "sites": [["Ca", "2a", 0, 0, 0], ["La", "4i", 0, 0, 0.3158], ["N", "4j", 0.5, 0, 0.1737]], "relaxed_in": "r²SCAN", "starting_structure": "a calculated one from the Alexandria database"}, "ground_state": {"method": "r²SCAN", "program": "dft", "energy_above_hull_meV_per_atom": 109, "magnetic_order": "ferromagnetic", "kind_of_order_is_decided_in_this_method": false}, "notes_on_the_results": {"notes": ["The plasma frequency is 3.49 eV along b, 3.12 along a and 1.16 along c, with a root mean square of 2.79.", "The resistivity times λ is 19.0 × 10⁻¹⁶ Ω m² along b, 22.1 along a and 122 along c, with a harmonic mean of 28.3.", "The mean plasma frequency is 1.86 eV for the majority spin and 2.07 eV for the minority spin, which add in squares. In these sums the two spins have 0.12 and 0.24 states per eV and atom, with root-mean-square velocities of 5.00 and 3.89 × 10⁵ m/s. With one relaxation time, the current's spin polarisation is 10%, in favour of the minority spin.", "The remaining notes are on the crystal's structure and ground state.", "The magnetic order is undecided, since no order with opposed spins was tried. DFT often gives a metal weak moments that the real one lacks, so this one's may not be real."]}, "run_times": {"this_property": ["r²SCAN single point with band energies, 5 runs (5 atoms, 960 k-points, spin-polarised): from 13 s (bands at 320 k-points) to 56 s (bands at 766 k-points) on 16 vCPUs, summing to 2.4 min.", "BoltzTraP2, band interpolation and Boltzmann transport, 3 runs (5 atoms, 6 bands): from 3 s (112 irreducible k-points) to 6 s (766 irreducible k-points) on 4 vCPUs (AMD EPYC), summing to 12 s.", "Together these used 39 vCPU-minutes."]}}